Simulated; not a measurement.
{"material": "Hf0.5Zr0.5O2 with Sb on 12.5% of the cation sites and compensating vacancies on 3.12% of the O sites, stress-free", "wanted": "its permittivity, stiffness and piezoelectric constants", "series": ["Hf0.5Zr0.5O2 with 4 X on cation sites and 2 anion vacancies, in a cell of 32 formula units, stress-free: the element X changes", "Hf0.5Zr0.5O2 with 2n Sb on cation sites and n anion vacancies, in a cell of 32 formula units, stress-free: the number n changes", "Fluorite oxides with 4 Sb on cation sites and 2 anion vacancies, in a cell of 32 formula units, stress-free: the host changes"], "method": "Plane-wave PAW DFT in our DFT code, at 0 K, in a neutral periodic cell of 32 formula units, Hf14Zr14Sb4O62, with a smooth cutoff centred at 570 eV (510 in HSE06). Structures were searched with the learned potential PET-MAD, and relaxed on the forces of r²SCAN+rVV10. The cations are in one fixed quasi-random arrangement. Vacancies and guest anions are on the lowest sites that a search of each stress-free phase found. The search for the tetragonal phase leans against forms in which Hf and Zr lose their eighth bond, so such a form can lie lower. The cell's edges are relaxed and its angles held, but for the monoclinic one. Values in r²SCAN, PBEsol, LDA and HSE06 are each relaxed again in that functional, on its own lattice. Gaps are between the last filled and the first empty level on four k-points that include Γ, after a search for lower electronic states. Optical permittivities and Born charges are by perturbation theory, on k-points that our DFT code refines. The ions' harmonic response, the stiffness and the Berry phases are by finite differences on the k-point (¼, ¼, ¼), and in HSE06 on those four points.", "definitions": "Permittivities are relative and at fixed strain, stiffnesses are at fixed field, and piezoelectric constants are the proper ones. All are those of one domain, with no part from moving walls, hopping defects or a change of phase. Axes 1, 2 and 3 are x, y and z, which lie along or near each cell's a, b and c. In the polar phase a is the long axis, and c points along the polarisation as counted from the fluorite structure. The tetragonal phase has a cell like the fluorite's, and its fourfold axis is that of its largest shift, which is usually a. d33f is along c, with the plane across it clamped. A mean is a third of the trace. The effective polar frequency is that at which one vibration with all the Born charges' strength would give the ions' part of the permittivity. The shifts are means along axis 3, for a field or a strain along it, and linearity is tested only there. Coordinations are Hoppe's effective ones.", "known_errors": ["Mean errors of r²SCAN+rVV10 against measurements at room temperature, with marks that were set beforehand: monoclinic and polar fluorites' static permittivity, 17% on 4 values (mark 25%); bulk yttria-stabilised zirconia's static permittivity, 21% on 4 values (mark 20%) and 44% on 1 change with doping, which misses; doped tetragonal and cubic films' static permittivity, 41% on 6 values (mark 25%), which misses; yttria-stabilised zirconia's optical permittivity, 9% on 1 value (mark 10%).", "For HfO2 and its alloys alone, the sizes were off by these amounts: static permittivity −31 to +145% (8 values).", "For ZrO2 and its alloys alone, the sizes were off by these amounts: static permittivity −11 to +27% (6 values); optical permittivity +9% (1 value).", "Laboratories differ by up to about half on these permittivities. Stiffnesses, piezoelectric constants, strained films and uncompensated vacancies weren't checked against measurements.", "Against denser k-meshes, in one or two doped cells, the semilocal permittivities, stiffnesses and e33 moved by 0.2% at most, and the shears' e by under 2%, but the one k-point splits tetragonal HfO2's two equal principal values by up to 6%.", "In 16 polar cells VASP, along our DFT code's patterns of shifts, differed on average by 2.9% in the ions' part of ε33, 3.7% in e33 and 0.6% in C33.", "In 3 doped hafnias, the standard deviation between two or three quasi-random arrangements was 0 to 2% in the monoclinic phase's mean static permittivity, 1 to 5% in the polar one's, 18 to 39% in the tetragonal one's and 7 to 43% in e33.", "In 5 doped zirconias, the standard deviation between two or three quasi-random arrangements was 0 to 1% in the monoclinic phase's mean static permittivity, 1 to 10% in the polar one's, 2 to 7% in the tetragonal one's and 3 to 32% in e33."], "doubts": ["Some of these results are doubtful; see the notes after them."], "phases": {"polar orthorhombic (Pca2₁)": {"mean_static_permittivity": {"r²SCAN+rVV10": 28.1, "r²SCAN": 32.6, "PBEsol": 28.4, "LDA": 26.1, "HSE06": 32.4}, "static_permittivity_11_22_33": {"r²SCAN+rVV10": [23.7, 28.4, 32.0], "r²SCAN": [24.5, 30.3, 42.9], "PBEsol": [24.3, 29.5, 31.4], "LDA": [22.7, 27.5, 28.1], "HSE06": [24.9, 30.0, 42.3]}, "mean_optical_permittivity": {"r²SCAN+rVV10": 5.09, "r²SCAN": 5.04, "PBEsol": 5.57, "LDA": 5.59, "HSE06": 4.7}, "e33_C_per_m2": {"r²SCAN+rVV10": -2.06, "r²SCAN": -3.32, "PBEsol": -1.76, "LDA": -1.6, "HSE06": -3.02}, "e31_C_per_m2": {"r²SCAN+rVV10": -2.06, "r²SCAN": -2.53, "PBEsol": -1.98, "LDA": -1.38, "HSE06": -2.59}, "e32_C_per_m2": {"r²SCAN+rVV10": -1.77, "r²SCAN": -2.61, "PBEsol": -1.74, "LDA": -1.49, "HSE06": -2.29}, "e15_C_per_m2": {"r²SCAN+rVV10": -0.74, "r²SCAN": -0.94, "PBEsol": -0.61, "LDA": -0.38, "HSE06": -0.91}, "e24_C_per_m2": {"r²SCAN+rVV10": 0.73, "r²SCAN": 0.73, "PBEsol": 0.69, "LDA": 0.76, "HSE06": 0.64}, "d33_pm_per_V": {"r²SCAN+rVV10": -5.2, "r²SCAN": -16.0, "PBEsol": -4.0, "LDA": -3.3, "HSE06": -10.5}, "d31_pm_per_V": {"r²SCAN+rVV10": -5.6, "r²SCAN": -7.4, "PBEsol": -5.5, "LDA": -2.2, "HSE06": -8.9}, "d32_pm_per_V": {"r²SCAN+rVV10": -2.4, "r²SCAN": -7.0, "PBEsol": -3.0, "LDA": -2.5, "HSE06": -3.4}, "d15_pm_per_V": {"r²SCAN+rVV10": -15.2, "r²SCAN": -39.1, "PBEsol": -12.8, "LDA": -5.6, "HSE06": -28.9}, "d24_pm_per_V": {"r²SCAN+rVV10": 9.2, "r²SCAN": 11.1, "PBEsol": 9.2, "LDA": 9.6, "HSE06": 9.6}, "d33f_pm_per_V": {"r²SCAN+rVV10": -7.41, "r²SCAN": -18.63, "PBEsol": -6.4, "LDA": -4.92, "HSE06": -12.58}, "C11_C22_C33_GPa": {"r²SCAN+rVV10": [288, 323, 324], "r²SCAN": [251, 311, 299], "PBEsol": [281, 310, 315], "LDA": [325, 334, 337], "HSE06": [231, 320, 310]}, "C23_C13_C12_GPa": {"r²SCAN+rVV10": [110, 87, 118], "r²SCAN": [94, 69, 104], "PBEsol": [107, 87, 114], "LDA": [122, 112, 137], "HSE06": [100, 59, 101]}, "C44_C55_C66_GPa": {"r²SCAN+rVV10": [80, 51, 99], "r²SCAN": [75, 32, 90], "PBEsol": [75, 49, 95], "LDA": [79, 67, 105], "HSE06": [75, 38, 89]}, "Hill_bulk_and_shear_moduli_GPa": {"r²SCAN+rVV10": [171, 84], "r²SCAN": [145, 70], "PBEsol": [166, 80], "LDA": [192, 90], "HSE06": [147, 74]}, "gap_eV": {"r²SCAN+rVV10": 2.69, "r²SCAN": 2.81, "PBEsol": 2.31, "LDA": 2.22, "HSE06": 3.56}, "lattice_constants_A": {"r²SCAN+rVV10": [5.321, 5.071, 5.094], "r²SCAN": [5.345, 5.085, 5.112], "PBEsol": [5.31, 5.068, 5.09], "LDA": [5.257, 5.03, 5.046], "HSE06": [5.342, 5.078, 5.108]}, "what_explains_them_in_r²SCAN+rVV10": {"volume_per_cation_site_A3": 34.37, "density_g_per_cm3": 7.935, "by_element": {"Sb": {"coordination": 4.7, "bond_A": 2.142, "bader_charge_e": 2.01, "mean_born_charge_e": 4.42, "shift_against_O_pm_per_MV_per_cm": 1.18, "shift_against_O_pm_per_percent_of_strain": -1.82}, "Hf": {"coordination": 6.5, "bond_A": 2.123, "bader_charge_e": 2.73, "mean_born_charge_e": 5.28, "shift_against_O_pm_per_MV_per_cm": 1.04, "shift_against_O_pm_per_percent_of_strain": -1.29}, "Zr": {"coordination": 6.4, "bond_A": 2.134, "bader_charge_e": 2.68, "mean_born_charge_e": 5.35, "shift_against_O_pm_per_MV_per_cm": 1.31, "shift_against_O_pm_per_percent_of_strain": -1.61}, "O": {"coordination": 3.2, "bond_A": 2.13, "bader_charge_e": -1.35, "mean_born_charge_e": -2.69}}, "largest_shear_stress_that_the_held_shape_leaves_GPa": 0.8, "anions'_mean_polar_shift_A": 0.235, "vacancies'_and_guest_anions'_sites": [{"what": "anion vacancy", "bonded_sites": ["Hf", "Sb", "Zr"], "nearest_dopant_A": 2.0, "nearest_vacancy_A": 5.3}, {"what": "anion vacancy", "bonded_sites": ["Hf", "Sb", "Sb", "Zr"], "nearest_dopant_A": 2.1, "nearest_vacancy_A": 5.3}], "effective_polar_frequency_per_cm": 272, "ions'_part_of_the_permittivity_33": {"linear": 26.9, "between fields of ±1 MV/cm": 27.9}, "with_the_ions_clamped": {"e33_C_per_m2": 0.63, "C33_GPa": 410}, "ions'_part_of_e33_C_per_m2": {"linear": -2.69, "between strains of ±0.5%": -2.77}}}, "tetragonal (P4₂/nmc)": {"mean_static_permittivity": {"r²SCAN+rVV10": 32.2, "r²SCAN": 32.7, "PBEsol": 34.8, "LDA": 40.0, "HSE06": 32.2}, "static_permittivity's_principal_values": {"r²SCAN+rVV10": [23.4, 34.0, 39.1], "r²SCAN": [23.6, 35.2, 39.4], "PBEsol": [25.4, 35.8, 43.2], "LDA": [26.9, 36.2, 56.8], "HSE06": [23.6, 33.9, 39.2]}, "mean_optical_permittivity": {"r²SCAN+rVV10": 5.1, "r²SCAN": 5.06, "PBEsol": 5.59, "LDA": 5.61, "HSE06": 4.73}, "Hill_bulk_and_shear_moduli_GPa": {"r²SCAN+rVV10": [194, 68]}, "gap_eV": {"r²SCAN+rVV10": 3.04, "r²SCAN": 3.08, "PBEsol": 2.76, "LDA": 2.71, "HSE06": 3.87}, "lattice_constants_A": {"r²SCAN+rVV10": [5.235, 5.117, 5.08], "r²SCAN": [5.257, 5.13, 5.091], "PBEsol": [5.219, 5.109, 5.077], "LDA": [5.16, 5.067, 5.039], "HSE06": [5.245, 5.122, 5.084]}, "share_of_Hf_and_Zr_with_eight_bonds_of_those_that_vacancies_allow": {"r²SCAN+rVV10": 0.43, "r²SCAN": 0.33, "PBEsol": 0.43, "LDA": 0.62, "HSE06": 0.38}, "what_explains_them_in_r²SCAN+rVV10": {"volume_per_cation_site_A3": 34.02, "density_g_per_cm3": 8.016, "by_element": {"Sb": {"coordination": 4.1, "bond_A": 2.099, "bader_charge_e": 2.0, "mean_born_charge_e": 4.31, "shift_against_O_pm_per_MV_per_cm": 1.33}, "Hf": {"coordination": 6.5, "bond_A": 2.129, "bader_charge_e": 2.73, "mean_born_charge_e": 5.32, "shift_against_O_pm_per_MV_per_cm": 1.66}, "Zr": {"coordination": 6.5, "bond_A": 2.144, "bader_charge_e": 2.69, "mean_born_charge_e": 5.4, "shift_against_O_pm_per_MV_per_cm": 1.32}, "O": {"coordination": 3.2, "bond_A": 2.134, "bader_charge_e": -1.35, "mean_born_charge_e": -2.7}}, "largest_shear_stress_that_the_held_shape_leaves_GPa": 1.8, "anions'_mean_tetragonal_shift_along_a_b_c_A": [0.29, 0.08, 0.03], "vacancies'_and_guest_anions'_sites": [{"what": "anion vacancy", "bonded_sites": ["Hf", "Sb", "Zr", "Zr"], "nearest_dopant_A": 2.1, "nearest_vacancy_A": 6.5}, {"what": "anion vacancy", "bonded_sites": ["Hf", "Sb", "Sb", "Zr"], "nearest_dopant_A": 2.1, "nearest_vacancy_A": 6.5}], "effective_polar_frequency_per_cm": 250, "ions'_part_of_the_permittivity_33": {"linear": 33.7, "between fields of ±1 MV/cm": 34.6}}}, "monoclinic (P2₁/c)": {"mean_static_permittivity": {"r²SCAN+rVV10": 21.3, "r²SCAN": 22.1, "PBEsol": 22.5, "LDA": 20.8, "HSE06": 22.1}, "static_permittivity's_principal_values": {"r²SCAN+rVV10": [17.5, 21.7, 24.7], "r²SCAN": [18.1, 22.4, 25.8], "PBEsol": [18.4, 22.6, 26.5], "LDA": [17.3, 21.2, 24.0], "HSE06": [18.0, 22.2, 26.0]}, "mean_optical_permittivity": {"r²SCAN+rVV10": 4.96, "r²SCAN": 4.91, "PBEsol": 5.4, "LDA": 5.44, "HSE06": 4.56}, "Hill_bulk_and_shear_moduli_GPa": {"r²SCAN+rVV10": [179, 80]}, "gap_eV": {"r²SCAN+rVV10": 2.39, "r²SCAN": 2.52, "PBEsol": 2.08, "LDA": 1.96, "HSE06": 3.3}, "lattice_constants_A": {"r²SCAN+rVV10": [5.382, 5.16, 5.173], "r²SCAN": [5.402, 5.182, 5.182], "PBEsol": [5.369, 5.159, 5.181], "LDA": [5.313, 5.111, 5.148], "HSE06": [5.394, 5.188, 5.173]}, "what_explains_them_in_r²SCAN+rVV10": {"angles_deg": [90.0, 90.0, 98.6], "volume_per_cation_site_A3": 35.51, "density_g_per_cm3": 7.679, "by_element": {"Sb": {"coordination": 4.2, "bond_A": 2.098, "bader_charge_e": 1.99, "mean_born_charge_e": 4.22, "shift_against_O_pm_per_MV_per_cm": 0.74}, "Hf": {"coordination": 6.4, "bond_A": 2.116, "bader_charge_e": 2.72, "mean_born_charge_e": 5.23, "shift_against_O_pm_per_MV_per_cm": 0.6}, "Zr": {"coordination": 6.5, "bond_A": 2.136, "bader_charge_e": 2.68, "mean_born_charge_e": 5.35, "shift_against_O_pm_per_MV_per_cm": 0.63}, "O": {"coordination": 3.3, "bond_A": 2.127, "bader_charge_e": -1.35, "mean_born_charge_e": -2.66}}, "largest_shear_stress_that_the_held_shape_leaves_GPa": 1.5, "vacancies'_and_guest_anions'_sites": [{"what": "anion vacancy", "bonded_sites": ["Hf", "Hf", "Sb", "Sb"], "nearest_dopant_A": 2.2, "nearest_vacancy_A": 2.7}, {"what": "anion vacancy", "bonded_sites": ["Hf", "Sb", "Sb", "Zr"], "nearest_dopant_A": 2.2, "nearest_vacancy_A": 2.7}], "effective_polar_frequency_per_cm": 318, "ions'_part_of_the_permittivity_33": {"linear": 16.4, "between fields of ±1 MV/cm": 16.4}}}}, "changes": {"from": "Hf0.5Zr0.5O2, stress-free", "the polar phase's mean static permittivity": {"r²SCAN+rVV10": 5.2, "r²SCAN": 9.0, "PBEsol": 4.2, "LDA": 3.4, "HSE06": 9.7, "methods_agree_on_the_sign": "yes"}, "the polar phase's e33, in C/m²": {"r²SCAN+rVV10": -0.54, "r²SCAN": -1.95, "PBEsol": -0.32, "LDA": 0.01, "HSE06": -1.67, "methods_agree_on_the_sign": "too close to tell"}, "the polar phase's d33 with its plane clamped, in pm/V": {"r²SCAN+rVV10": -3.53, "r²SCAN": -15.15, "PBEsol": -2.58, "LDA": -0.76, "HSE06": -9.26, "methods_agree_on_the_sign": "yes"}, "the tetragonal phase's mean static permittivity": {"r²SCAN+rVV10": -28.0, "r²SCAN": -44.6, "PBEsol": -28.6, "LDA": -6.2, "HSE06": -30.7, "methods_agree_on_the_sign": "yes"}, "the monoclinic phase's mean static permittivity": {"r²SCAN+rVV10": 2.8, "r²SCAN": 3.3, "PBEsol": 3.1, "LDA": 2.3, "HSE06": 4.0, "methods_agree_on_the_sign": "yes"}}, "r²SCAN+rVV10_structure_of_the_polar_phase": {"cell_A": [[10.642, 0.0, 0.0], [0.0, 10.142, 0.0], [0.0, 0.0, 10.189]], "fractional_positions": {"Sb": "0.9874 0.0032 0.9937; 0.7730 0.4960 0.7440; 0.4737 0.4973 0.4841; 0.5180 0.2501 0.2576", "Hf": "0.9843 0.9864 0.5076; 0.0200 0.7622 0.2483; 0.9819 0.4958 0.4969; 0.0183 0.2598 0.7515; 0.7308 0.7594 0.5018; 0.7401 0.2447 0.5128; 0.4992 0.7582 0.7411; 0.5154 0.7618 0.2471; 0.4858 0.4870 0.0084; 0.5142 0.2580 0.7519; 0.2680 0.9896 0.2485; 0.2396 0.7583 0.9974; 0.2313 0.7604 0.4987; 0.2397 0.2587 0.0025", "Zr": "0.0199 0.7545 0.7509; 0.9909 0.4892 0.9981; 0.0102 0.2479 0.2444; 0.7626 0.9804 0.7568; 0.7655 0.9898 0.2576; 0.7382 0.7621 0.0156; 0.7734 0.5070 0.2399; 0.7334 0.2605 0.0062; 0.4879 0.9933 0.9956; 0.4833 0.9938 0.4999; 0.2626 0.9942 0.7500; 0.2694 0.4863 0.7502; 0.2555 0.4980 0.2417; 0.2262 0.2563 0.4998", "O": "0.8562 0.8358 0.8709; 0.8859 0.8526 0.6288; 0.8648 0.8608 0.3857; 0.8663 0.8343 0.1458; 0.9499 0.5813 0.8133; 0.8202 0.5949 0.5681; 0.9359 0.5962 0.3190; 0.8217 0.5870 0.0557; 0.8648 0.3488 0.8747; 0.8923 0.3634 0.6280; 0.8252 0.3741 0.3828; 0.8899 0.3616 0.1279; 0.9318 0.0899 0.8221; 0.8217 0.0883 0.5874; 0.9298 0.0955 0.3386; 0.8194 0.1025 0.0942; 0.6125 0.8569 0.8744; 0.6325 0.8948 0.6275; 0.6127 0.8879 0.3771; 0.6330 0.9003 0.1257; 0.5729 0.6621 0.5820; 0.6786 0.6559 0.3280; 0.5767 0.6531 0.0771; 0.6002 0.3697 0.8947; 0.6561 0.3649 0.6478; 0.6400 0.3978 0.1361; 0.6736 0.1312 0.8486; 0.5677 0.1547 0.5764; 0.6825 0.1507 0.3411; 0.5659 0.1568 0.0906; 0.3641 0.8579 0.8717; 0.3801 0.8580 0.6215; 0.3624 0.8521 0.3717; 0.3930 0.8554 0.1186; 0.4494 0.5892 0.8277; 0.3292 0.5972 0.5743; 0.4289 0.5970 0.3109; 0.3212 0.5919 0.0674; 0.3629 0.3586 0.8788; 0.3829 0.3489 0.6317; 0.3262 0.3866 0.3886; 0.3815 0.3533 0.1283; 0.4320 0.0891 0.8200; 0.3151 0.0895 0.5667; 0.4327 0.0814 0.3182; 0.3185 0.0865 0.0681; 0.1223 0.8895 0.8721; 0.1339 0.8921 0.6240; 0.1135 0.8949 0.3779; 0.1520 0.8755 0.1357; 0.1925 0.6565 0.8201; 0.0722 0.6566 0.5710; 0.1779 0.6555 0.3306; 0.0716 0.6552 0.0737; 0.1186 0.3893 0.8747; 0.1358 0.3956 0.6245; 0.0849 0.3786 0.3751; 0.1362 0.3919 0.1231; 0.1832 0.1590 0.8229; 0.0650 0.1557 0.5792; 0.1834 0.1559 0.3159; 0.0722 0.1672 0.0649"}}, "notes_on_the_results": {"doubts": ["The polar phase's softest strain has a modulus of 50 GPa in r²SCAN+rVV10, 26 GPa in r²SCAN, 47 GPa in PBEsol, 67 GPa in LDA and 34 GPa in HSE06, so the constants d that involve it are uncertain.", "The methods disagree widely on the polar phase's e33, in C/m²: from -3.32 to -1.6.", "In every method the tetragonal cell has distorted with the cell's own period, and only 33 to 62% of the Hf and Zr that could have eight bonds keep them. That can halve its permittivity."]}, "run_times": ["one phase's search with PET-MAD, and its r²SCAN+rVV10 relaxations in our DFT code, 6 runs (94 atoms): 1,018 to 4,699 s each on 8 vCPUs (AMD EPYC, Intel Xeon).", "r²SCAN+rVV10 relaxations and responses to fields and strains, for 3 phases, in our DFT code (94 atoms): 5,299 s on 16 vCPUs (AMD EPYC).", "the phases relaxed again in r²SCAN, in our DFT code, with steps from PET-MAD (94 atoms): 303 s on 8 vCPUs (AMD EPYC).", "r²SCAN relaxations and responses to fields and strains, for 3 phases, in our DFT code (94 atoms): 2,781 s on 16 vCPUs (AMD EPYC).", "the phases relaxed again in PBEsol, in our DFT code, with steps from PET-MAD (94 atoms): 227 s on 8 vCPUs (AMD EPYC).", "PBEsol relaxations and responses to fields and strains, for 3 phases, in our DFT code (94 atoms): 2,480 s on 16 vCPUs (AMD EPYC).", "the phases relaxed again in LDA, in our DFT code, with steps from PET-MAD (94 atoms): 228 s on 8 vCPUs (AMD EPYC).", "LDA relaxations and responses to fields and strains, for 3 phases, in our DFT code (94 atoms): 1,483 s on 16 vCPUs (AMD EPYC).", "HSE06 relaxations and responses to fields and strains, for 3 phases, in our DFT code (94 atoms): 584 s on one H200."]}